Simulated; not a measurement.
{"formula": "Tl3PmSb2S6", "space_group": "C2/m", "property": "relaxed structure and formation energy", "method": {"name": "r²SCAN+rVV10", "program": "our DFT code"}, "notes": ["A learned potential took the relaxation's first steps, and DFT finished it. No distortion of lower symmetry was looked for, except any that an order of spins or orbitals brings, so the crystal may be unstable against one.", "The values with spin–orbit coupling rest on a further run, with no atom moved. All the others leave it out. In our tests on six compounds, our DFT code and VASP differed by 0.01 eV per atom on average in the coupling's effect on the formation energy.", "The hull is built from a list of measured and predicted phases of these elements, in the same method. Most of those were relaxed by a learned potential and then loosely by DFT, which in a few left the potential's cell as it was.", "The density takes Pm's mass number as 145.", "A label such as Tl1 counts that element's sites, in the structure's order.", "Our list of phases has no other structure of this formula, so none was compared.", "Pm is calculated as trivalent, with its 4f electrons held in the core, so their moment and levels are left out. Its PAW file is pslibrary's, regenerated with an added f projector that was set by agreement with VASP.", "Holding 4f in the core leaves false steps in formation energy from one lanthanide to the next. The energy above the hull mostly cancels these steps. A frozen 4f shell overstates the lanthanides' contraction. In our r²SCAN tests against measured cells, insulators' volumes were typically 2% too large with Pr or Nd and 1 to 2% too small with Dy to Tm, against 0.5% too large with Y, La or Lu.", "Promethium has no stable isotope, so this crystal is radioactive.", "Without spin–orbit coupling, a narrow gap in r²SCAN+rVV10 of a compound of Sb, Te, Hg or Tl can be too wide as well as too narrow.", "With spin–orbit coupling a gap in r²SCAN+rVV10 is usually too narrow, so it needn't be nearer the real one than the gap without.", "Its values with spin–orbit coupling are our DFT code's without it, plus the changes that VASP finds in r²SCAN, since our DFT code can't add it with our PAW files that hold 4f electrons in the core."], "structure": {"cell": {"a": 7.009, "b": 12.125, "c": 7.721, "beta": 107.57}, "sites": [["Tl", "2a", 0, 0, 0], ["Tl", "4g", 0, 0.3357, 0], ["Pm", "2d", 0, 0.5, 0.5], ["Sb", "4h", 0, 0.1663, 0.5], ["S", "4i", 0.2271, 0, 0.7023], ["S", "8j", 0.2391, 0.3305, 0.7067]], "relaxed_in": "r²SCAN+rVV10", "before_relaxation": {"source": "a calculated one from the Alexandria database", "space_group": "C2/m", "cell": {"a": 7.091, "b": 12.275, "c": 7.793, "beta": 107.64}, "sites": [["Tl", "2a", 0, 0, 0], ["Tl", "4g", 0, 0.3346, 0], ["Pm", "2d", 0, 0.5, 0.5], ["Sb", "4h", 0, 0.1662, 0.5], ["S", "4i", 0.2276, 0, 0.7005], ["S", "8j", 0.2376, 0.3309, 0.7039]]}}, "values": {"formation_energy_eV_per_atom": -0.817, "energy_above_hull_meV_per_atom": 28, "band_gap_eV": 1.05, "gap_is_direct": false, "least_direct_gap_eV": 1.14, "density_g_per_cm3": 6.34, "volume_Å3_per_atom": 26.06, "magnetic_order_without_4f_moments": "none", "formation_energy_with_spin_orbit_eV_per_atom": -0.782, "band_gap_with_spin_orbit_eV": 0.92, "least_direct_gap_with_spin_orbit_eV": 1.02, "dimensions_of_bonding": 3, "is_polar": false, "nearest_neighbours_Å": {"Sb–S": 2.75, "Pm–S": 2.81, "Tl–S": 3.17}, "neighbours": {"Tl1": "6 S (2 at 3.17 and 4 at 3.19 Å) [TlS₆ octahedron, angles 78 to 102°]", "Tl2": "6 S (2 at 3.17 and 4 at 3.20 Å) [TlS₆ octahedron, angles 78 to 103°]", "Pm": "6 S (2 at 2.81 and 4 at 2.82 Å) [PmS₆ octahedron, angles 86 to 94°]", "Sb": "6 S (2 at 2.75, 2 at 2.77 and 2 at 2.78 Å) [SbS₆ octahedron, angles 85 to 93°]", "S1": "2 Sb at 2.75 Å, 1 Pm at 2.81 Å and 3 Tl (1 at 3.17 and 2 at 3.20 Å)", "S2": "2 Sb at 2.77 and 2.78 Å, 1 Pm at 2.82 Å and 3 Tl (1 at 3.17, 1 at 3.19 and 1 at 3.20 Å)"}, "shortest_distances_of_other_pairs_Å": {"Tl–Tl": 3.98}, "lowest_mixture_of_other_formulas": [{"formula": "TlSbS2", "space_group": "P-1", "share_of_atoms": 0.667, "formation_energy_eV_per_atom": -0.419}, {"formula": "TlPmS2", "space_group": "R-3m", "share_of_atoms": 0.333, "formation_energy_eV_per_atom": -1.695, "structure_is_by_analogy": true}], "energy_above_that_mixture_meV_per_atom": 28}, "notes_on_the_results": {"notes": ["Through its 6 S, each Tl shares edges with 6 Tl, 2 Pm and 4 Sb, and corners with 2 Pm and 4 Sb. Through its 6 S, Pm shares edges with 6 Tl and 6 Sb, and corners with 6 Tl. Through its 6 S, Sb shares edges with 6 Tl, 3 Pm and 3 Sb, and corners with 6 Tl.", "The formation energy is relative to hcp Tl, double hcp Pm, rhombohedral Sb and orthorhombic S₈.", "No moments survive from a start with parallel spins.", "The band gap is indirect, from a point near k = (0, 0.33, 0) to the zone-boundary point k = (0, 1, 0). The least direct gap lies at a point near k = (0, 0.94, 0). Here k is in the reciprocal axes of the conventional cell.", "In VASP's r²SCAN, the gap with spin–orbit coupling is 0.97 eV, against 1.09 eV without it. Its band edges weren't searched for again with spin–orbit coupling, so its gap with that may be too wide."], "on_the_method": {"known_error": "On compounds with a large volume per atom in our tests, it missed measured formation enthalpies by 0.06 eV per atom and volumes by 1.7% on average. Its competing phases and elements may have used any of our builds. Put on one zero, their energies agreed within 0.13 meV per atom in nine of ten, but about one magnetic run in fifty ended in another state."}}, "run_times": {"relaxation_and_ground_state": ["The learned potential PET-OMat, first guess at the structure, which DFT may not use (12 atoms): 7 s on 4 vCPUs (Intel Xeon).", "Our DFT code, r²SCAN+rVV10 single point (12 atoms, 30 k-points, spin-polarised): 8 s on 4 vCPUs (AMD EPYC).", "Our DFT code, r²SCAN+rVV10 relaxation, 2 runs (12 atoms): 8 s (30 k-points, 6 steps) and 11 s (135 k-points, 5 steps) on 16 vCPUs (AMD EPYC).", "Our DFT code, r²SCAN+rVV10 single point with band energies (12 atoms, 30 k-points, bands at 77 k-points): 6 s on 16 vCPUs (AMD EPYC).", "Our DFT code, r²SCAN+rVV10 single point with band energies, 3 runs (12 atoms, 30 k-points): from 6 s (bands at 15 k-points) to 6 s (bands at 17 k-points) on 4 vCPUs (AMD EPYC), summing to 18 s."]}}